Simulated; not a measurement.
{"formula": "Sb2Se", "space_group": "P-3m1", "property": "electron–phonon coupling and superconductivity", "method": {"name": "An attempt at harmonic phonons and their coupling to the electrons by linear response in PBEsol, with spin–orbit coupling, and then at the isotropic Eliashberg equations, with an assumed μ* of 0.13, the conventional value (arXiv:cond-mat/9604124), which we take at the phonons' root mean square energy", "program": "dft"}, "notes": ["The second relaxation and the linear response have no dispersion forces.", "The second relaxation has no spin–orbit coupling.", "It's in PBEsol since we don't run r²SCAN's linear response with spin–orbit coupling."], "caution": "Some of these results are doubtful; see the notes after them.", "structure": {"cell": {"a": 4.173, "c": 17.314}, "sites": [["Sb", "2c", 0, 0, 0.3368], ["Sb", "2d", "1/3", "2/3", 0.1031], ["Sb", "2d", "1/3", "2/3", 0.4276], ["Se", "1a", 0, 0, 0], ["Se", "2d", "1/3", "2/3", 0.8112]], "relaxed_in": "r²SCAN+rVV10", "starting_structure": "a calculated one, made by putting other elements into a structure from the Materials Project or the Crystallography Open Database and relaxing it with the learned potential PET-OMat"}, "values": {"electron_phonon_coupling_lambda": null, "superconducting_temperature_K": null}, "ground_state": {"method": "r²SCAN+rVV10", "program": "dft", "energy_above_hull_meV_per_atom": 20, "magnetic_order": "none"}, "notes_on_the_results": {"notes": ["No value is given. It is a semimetal or a poor metal, with a plasma energy of 0.9 eV in PBEsol, whose few carriers depend too much on the functional and the mesh.", "The run's numbers follow all the same. They may be far off.", "The DFT code relaxed the crystal again in PBEsol, where its volume is 4.3% smaller, its cell's proportions change by 4% and its atoms move by up to 0.12 Å. Linear response gave its harmonic phonons and their coupling to the electrons, with spin–orbit coupling, on a mesh that stands for a supercell 13 Å wide. The electrons' smearing of 0.4 eV, with which the phonons were calculated, can hide a weak charge-density wave. For the sums over the Fermi surface, the phonons and their coupling were interpolated onto a much denser mesh.", "Coupling: λ = 0.03, with 0.03 states per eV per atom at PBEsol's Fermi level. The density of states is averaged over much less than 0.1 eV, and a mean over that range differs from it. The phonons that couple have a logarithmic mean of 9.2 meV and a root mean square of 11.7 meV, so λ⟨ω²⟩ = 5 meV². That product goes inversely as the mass of the atoms that move, so it weighs light atoms most, and compares the strength of scattering only between crystals of like masses. The highest phonon is 22.4 meV.", "Phonons under 10.1 meV give half of λ. By wavevector, the 19% of the zone that couples most strongly gives half. The three lowest of the 27 branches give 21%. By the atoms that move, Sb gives 0.02 and Se gives 0.01.", "Transition: the isotropic Eliashberg equations give none down to 0.1 K with an assumed repulsion of μ* = 0.13, or even 0.10.", "The coupling makes the electrons 1 + λ = 1.03 times as heavy, and with that their heat capacity over the temperature is γ = 0.19 mJ/(mol K²) per formula unit. The bands alone give a plasma energy of E = 0.9 eV and a Fermi speed of v = 0.55 × 10⁶ m/s, in the mean over directions. With no isotropic transition, no gap, penetration depth or coherence length is given.", "With an eighth of the points on the mesh for the Fermi surface, λ comes out 3% lower. The density of states on the mesh for the Fermi surface is 4% below the converged one, so λ is probably about as much too low. The figure that is given for the states at the Fermi level is the converged one, and not the mesh's. The phonons' own mesh wasn't refined. The phonons were calculated directly at none of the wavevectors that would double the primitive cell, so an instability there could be missed.", "The remaining notes are on the crystal's structure and ground state.", "The ground state's bands, in r²SCAN+rVV10, touch or overlap only slightly, and that functional can close a real gap."], "on_the_method": {"known_error": "In our tests on 11 heavy superconductors it gave 0.4 to 3.4 times the measured transition temperatures, and typically 0.8 times. Those runs had passed the checks that this one failed."}}, "run_times": {"this_property": ["PBEsol single point (9 atoms, 36 k-points): 4 s on 4 vCPUs (AMD EPYC).", "PBEsol relaxation, 2 runs (9 atoms): 11 s (225 k-points, 5 steps) and 13 s (98 k-points, 9 steps) on 4 vCPUs (AMD EPYC).", "PBEsol relaxation (9 atoms, 441 k-points, 5 steps): 9 s on 16 vCPUs (AMD EPYC).", "PBEsol+SOC DFPT electron–phonon coupling with its ground state, Boltzmann resistivity and Eliashberg equations (9 atoms, 243 k-points, 9-point q-mesh, 4,608-point fine k- and q-mesh): 2.6 h on 60 vCPUs (Intel Xeon).", "Together these used 154 vCPU-hours."]}}